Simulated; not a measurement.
{"formula": "Sc3Ir2Pt", "space_group": "P4/mmm", "property": "relaxed structure and formation energy", "method": {"name": "r²SCAN", "program": "our DFT code", "known_error": "On alloys and other crystals with few anions or none in our tests, it missed measured formation enthalpies by 0.05 eV per atom and volumes by 1.5% on average. Its competing phases and elements may have used any of our builds. Put on one zero, their energies agreed within 0.13 meV per atom in nine of ten, but about one magnetic run in fifty ended in another state."}, "notes": ["A learned potential took the relaxation's first steps, and DFT finished it. No distortion of lower symmetry was looked for, except any that an order of spins or orbitals brings, so the crystal may be unstable against one.", "The values with spin–orbit coupling rest on a further run, with no atom moved. All the others leave it out. In our tests on six compounds, our DFT code and VASP differed by 0.01 eV per atom on average in the coupling's effect on the formation energy.", "The hull is built from a list of measured and predicted phases of these elements, in the same method. Most of those were relaxed by a learned potential and then loosely by DFT, which in a few left the potential's cell as it was.", "In our tests the cohesive energies of 22 transition metals missed by 0.4 eV per atom on average, and a compound carries its elements' errors in proportion.", "The states at the Fermi level are averaged over about 0.1 eV.", "A label such as Sc1 counts that element's sites, in the structure's order.", "The formation energy is relative to hcp Sc (ferromagnetic in r²SCAN, unlike the real metal; the moments lower that metal by about 40 meV per Sc atom), fcc Ir and fcc Pt.", "Our list of phases has no other structure of this formula, so none was compared."], "structure": {"cell": {"a": 3.176, "c": 10.081}, "sites": [["Sc", "1a", 0, 0, 0], ["Sc", "2g", 0, 0, 0.3287], ["Ir", "2h", 0.5, 0.5, 0.1659], ["Pt", "1d", 0.5, 0.5, 0.5]], "relaxed_in": "r²SCAN", "before_relaxation": {"source": "a calculated one from the Alexandria database", "space_group": "P4/mmm", "cell": {"a": 3.304, "c": 9.474}, "sites": [["Sc", "1a", 0, 0, 0], ["Sc", "2g", 0, 0, 0.3272], ["Ir", "2h", 0.5, 0.5, 0.1674], ["Pt", "1d", 0.5, 0.5, 0.5]]}}, "values": {"formation_energy_eV_per_atom": -1.178, "energy_above_hull_meV_per_atom": 9, "cohesive_energy_eV_per_atom": 6.51, "band_gap_eV": 0.0, "states_at_fermi_level_per_eV_per_atom": 0.36, "unenhanced_sommerfeld_coefficient_mJ_per_K2_per_mol_of_atoms": 0.84, "density_g_per_cm3": 11.67, "volume_Å3_per_atom": 16.94, "magnetic_order": "none", "formation_energy_with_spin_orbit_eV_per_atom": -1.155, "band_gap_with_spin_orbit_eV": 0.0, "states_at_fermi_level_with_spin_orbit_per_eV_per_atom": 0.36, "dimensions_of_bonding": 3, "is_polar": false, "nearest_neighbours_Å": {"Sc–Ir": 2.78, "Sc–Pt": 2.83}, "neighbours": {"Sc1": "8 Ir at 2.80 Å and 6 Sc (4 at 3.18 and 2 at 3.31 Å)", "Sc2": "4 Ir at 2.78 Å, 4 Pt at 2.83 Å and 6 Sc (4 at 3.18, 1 at 3.31 and 1 at 3.45 Å)", "Ir": "8 Sc (4 at 2.78 and 4 at 2.80 Å) and 4 Ir at 3.18 Å", "Pt": "8 Sc at 2.83 Å and 4 Pt at 3.18 Å"}, "shortest_distances_of_other_pairs_Å": {"Ir–Pt": 3.37}, "lowest_mixture_of_other_formulas": [{"formula": "ScIr", "space_group": "Pm-3m", "share_of_atoms": 0.667, "formation_energy_eV_per_atom": -1.122, "structure_is_from": "the Materials Project"}, {"formula": "ScPt", "space_group": "Cmcm", "share_of_atoms": 0.333, "formation_energy_eV_per_atom": -1.32, "structure_is_from": "OQMD"}], "energy_above_that_mixture_meV_per_atom": 9}, "notes_on_the_results": {"notes": ["The ScPt in the mixture lies 15 meV per atom below a measured form, which is in space group Pm-3m (COD 1523662).", "No lower state came from starting with parallel or opposed spins."]}, "run_times": {"relaxation_and_ground_state": ["The learned potential PET-MAD, first guess at the structure, which DFT may not use (6 atoms): 12 s on 4 vCPUs (AMD EPYC).", "Our DFT code, r²SCAN single point, 12 runs: from 6 s (6 atoms, 400 k-points, light settings) to 30 s (12 atoms, 200 k-points, spin-polarised, light settings) on 4 vCPUs (AMD EPYC), summing to 2.8 min.", "Our DFT code, r²SCAN relaxation (6 atoms, 384 k-points, 7 steps): 15 s on 4 vCPUs (AMD EPYC).", "Our DFT code, r²SCAN relaxation (6 atoms, 864 k-points, 5 steps): 11 s on 16 vCPUs (AMD EPYC).", "Our DFT code, r²SCAN single point with band energies (6 atoms, 432 k-points, bands at 207 k-points): 15 s on 4 vCPUs (AMD EPYC).", "Our DFT code, r²SCAN single point with density of states (6 atoms, 243 k-points, 1,944-point k-mesh for the density of states): 11 s on 4 vCPUs (AMD EPYC).", "Our DFT code, r²SCAN+SOC single point with density of states (6 atoms, 243 k-points, 1,944-point k-mesh for the density of states): 17 s on 16 vCPUs (AMD EPYC).", "Together these used 22 vCPU-minutes."]}}